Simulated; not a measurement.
{"formula": "TiNbSb", "space_group": "Pnma", "property": "relaxed structure and formation energy", "method": {"name": "r²SCAN", "program": "dft", "known_error": "On compounds other than oxides and halides in our tests, it missed measured formation enthalpies by 0.06 eV per atom and volumes by 1.6% on average. Its competing phases and elements may have used any of our builds. Put on one zero, their energies agreed within 0.13 meV per atom in nine of ten, but about one magnetic run in fifty ended in another state."}, "notes": ["The values with spin–orbit coupling rest on a further run, with no atom moved. All the others leave it out.", "The hull is built from a list of measured and predicted phases of these elements, in the same method. Most of those were relaxed by a learned potential and then loosely by DFT, which in a few left the potential's cell as it was.", "In our tests the cohesive energies of 22 transition metals missed by 0.4 eV per atom on average, and a compound carries its elements' errors in proportion.", "The states at the Fermi level are averaged over about 0.1 eV.", "The formation energy is relative to ω-Ti (lower in r²SCAN than its usual form), bcc Nb and rhombohedral Sb.", "Our list of phases has no other structure of this formula, so none was compared."], "structure": {"cell": {"a": 7.08, "b": 3.647, "c": 8.947}, "sites": [["Ti", "4c", 0.078, 0.25, 0.1946], ["Nb", "4c", 0.1222, 0.25, 0.5743], ["Sb", "4c", 0.2147, 0.25, 0.8791]], "relaxed_in": "r²SCAN", "before_relaxation": {"source": "a guess, made by putting other elements into a known structure and scaling its cell", "space_group": "Pnma", "cell": {"a": 7.127, "b": 3.683, "c": 8.86}, "sites": [["Ti", "4c", 0.0466, 0.25, 0.1682], ["Nb", "4c", 0.1391, 0.25, 0.5621], ["Sb", "4c", 0.2446, 0.25, 0.8576]]}}, "values": {"formation_energy_eV_per_atom": -0.411, "energy_above_hull_meV_per_atom": 69, "cohesive_energy_eV_per_atom": 4.96, "band_gap_eV": 0.0, "states_at_fermi_level_per_eV_per_atom": 0.54, "unenhanced_sommerfeld_coefficient_mJ_per_K2_per_mol_of_atoms": 1.27, "density_g_per_cm3": 7.55, "volume_Å3_per_atom": 19.25, "magnetic_order": "none", "formation_energy_with_spin_orbit_eV_per_atom": -0.41, "band_gap_with_spin_orbit_eV": 0.0, "states_at_fermi_level_with_spin_orbit_per_eV_per_atom": 0.54, "dimensions_of_bonding": 3, "is_polar": false, "nearest_neighbours_Å": {"Nb–Sb": 2.78, "Ti–Sb": 2.84}, "neighbours": {"Ti": "5 Sb (2 at 2.84, 2 at 2.86 and 1 at 2.98 Å) and 5 Nb (2 at 3.00, 2 at 3.10 and 1 at 3.41 Å)", "Nb": "4 Sb (2 at 2.78, 1 at 2.81 and 1 at 2.91 Å), 2 Nb at 2.84 Å and 5 Ti (2 at 3.00, 2 at 3.10 and 1 at 3.41 Å)", "Sb": "4 Nb (2 at 2.78, 1 at 2.81 and 1 at 2.91 Å) and 5 Ti (2 at 2.84, 2 at 2.86 and 1 at 2.98 Å)"}, "shortest_distances_of_other_pairs_Å": {"Ti–Ti": 3.65, "Sb–Sb": 3.65}, "lowest_mixture_of_other_formulas": [{"formula": "Ti3NbSb2", "space_group": "Immm", "share_of_atoms": 0.5, "formation_energy_eV_per_atom": -0.528, "structure_is_from": "our own calculations"}, {"formula": "Nb3Sb", "space_group": "Pm-3n", "share_of_atoms": 0.333, "formation_energy_eV_per_atom": -0.364, "structure_is_from": "the Materials Project"}, {"formula": "TiSb", "space_group": "P6_3/mmc", "share_of_atoms": 0.167, "formation_energy_eV_per_atom": -0.567, "structure_is_from": "the Materials Project"}], "energy_above_that_mixture_meV_per_atom": 69}, "notes_on_the_results": {"notes": ["DFT reaches this structure both by itself and after a learned potential has taken the relaxation's first steps. No distortion of lower symmetry was looked for, except any that an order of spins or orbitals brings, so the crystal may be unstable against one.", "No lower state came from starting with parallel or opposed spins."]}, "run_times": {"relaxation_and_ground_state": ["The learned potential PET-MAD, first guess at the structure, which DFT may not use (12 atoms): 15 s on 4 vCPUs (AMD EPYC).", "r²SCAN single point, 9 runs (12 atoms): from 17 s (144 k-points, light settings) to 57 s (144 k-points, spin-polarised, light settings) on 4 vCPUs (Intel Xeon), summing to 5.2 min.", "r²SCAN single point, 3 runs (spin-polarised, light settings): from 7 s (12 atoms, 144 k-points) to 27 s (24 atoms, 72 k-points) on 16 vCPUs, summing to 47 s.", "r²SCAN relaxation (12 atoms, 168 k-points, 8 steps): 25 s on 16 vCPUs (Intel Xeon).", "r²SCAN relaxation (12 atoms, 72 k-points, 6 steps): 36 s on 4 vCPUs (Intel Xeon).", "r²SCAN single point with band energies (12 atoms, 192 k-points, bands at 198 k-points): 18 s on 16 vCPUs (Intel Xeon).", "r²SCAN single point with density of states (12 atoms, 108 k-points, 864-point k-mesh for the density of states): 7 s on 16 vCPUs (AMD EPYC).", "r²SCAN+SOC single point with density of states (12 atoms, 108 k-points, 864-point k-mesh for the density of states): 24 s on 16 vCPUs (AMD EPYC).", "Together these used 57 vCPU-minutes."]}}